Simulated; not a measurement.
{"formula": "Ti5MoFe4", "space_group": "P4/mmm", "property": "relaxed structure and formation energy", "method": {"name": "r²SCAN", "program": "dft", "known_error": "On alloys and other crystals with few anions or none in our tests, it missed measured formation enthalpies by 0.05 eV per atom and volumes by 1.5% on average. Its competing phases and elements may have used any of our builds. Put on one zero, their energies agreed within 0.13 meV per atom in nine of ten, but about one magnetic run in fifty ended in another state."}, "notes": ["A learned potential took the relaxation's first steps, and DFT finished it. No distortion of lower symmetry was looked for, except any that an order of spins or orbitals brings, so the crystal may be unstable against one.", "The hull is built from a list of measured and predicted phases of these elements, in the same method. Most of those were relaxed by a learned potential and then loosely by DFT, which in a few left the potential's cell as it was.", "In our tests the cohesive energies of 22 transition metals missed by 0.4 eV per atom on average, and a compound carries its elements' errors in proportion.", "The states at the Fermi level are averaged over about 0.1 eV.", "A label such as Ti1 counts that element's sites, in the structure's order.", "The formation energy is relative to ω-Ti (lower in r²SCAN than its usual form), bcc Mo and ferromagnetic bcc Fe.", "Our list of phases has no other structure of this formula, so none was compared.", "r²SCAN puts the magnetic metals Cr, Fe and Co too low in energy beside many of their compounds, so one that has been made can seem unstable, most of all where that element is among its competing phases. In our tests, the formation energies of CoSb, Co₂P, Zr₂Co, HfCo₂, FeGe, FeSi and Cr₃Si lay about 0.1 to 0.2 eV per atom above measured ones, but those of Pt's alloys with Cr or Fe (CrPt₃, FePt, FePt₃ and Fe₃Pt) lay about as far below."], "values": {"formation_energy_eV_per_atom": -0.162, "energy_above_hull_meV_per_atom": 45, "cohesive_energy_eV_per_atom": 4.93, "band_gap_eV": 0.0, "states_at_fermi_level_per_eV_per_atom": 0.45, "unenhanced_sommerfeld_coefficient_mJ_per_K2_per_mol_of_atoms": 1.07, "density_g_per_cm3": 6.97, "volume_Å3_per_atom": 13.32, "magnetic_order": "none", "dimensions_of_bonding": 3, "is_polar": false, "nearest_neighbours_Å": {"Ti–Fe": 2.55, "Ti–Mo": 2.7}, "neighbours": {"Ti1": "8 Fe at 2.56 Å and 6 Ti (2 at 2.93 and 4 at 2.97 Å)", "Ti2": "8 Fe (4 at 2.55 and 4 at 2.56 Å) and 6 Ti (2 at 2.93 and 4 at 2.97 Å)", "Ti3": "4 Fe at 2.57 Å, 4 Mo at 2.70 Å and 6 Ti (1 at 2.93, 4 at 2.97 and 1 at 3.38 Å)", "Mo": "8 Ti at 2.70 Å and 4 Mo at 2.97 Å", "Fe1": "8 Ti at 2.56 Å and 6 Fe (2 at 2.92 and 4 at 2.97 Å)", "Fe2": "8 Ti (4 at 2.55 and 4 at 2.57 Å) and 5 Fe (1 at 2.92 and 4 at 2.97 Å)"}, "shortest_distances_of_other_pairs_Å": {"Mo–Fe": 3.18}, "lowest_mixture_of_other_formulas": [{"formula": "TiFe", "space_group": "Pm-3m", "share_of_atoms": 0.8, "formation_energy_eV_per_atom": -0.228, "structure_is_from": "the Materials Project"}, {"formula": "Ti3Mo2", "space_group": "R-3m", "share_of_atoms": 0.125, "formation_energy_eV_per_atom": -0.101, "structure_is_by_analogy": true}, {"formula": "TiMo2", "space_group": "I4/mmm", "share_of_atoms": 0.075, "formation_energy_eV_per_atom": -0.147, "structure_is_from": "OQMD"}], "energy_above_that_mixture_meV_per_atom": 45}, "structure": {"cell": {"a": 2.969, "c": 15.11}, "sites": [["Ti", "1a", 0, 0, 0], ["Ti", "2g", 0, 0, 0.194], ["Ti", "2g", 0, 0, 0.3881], ["Mo", "1d", 0.5, 0.5, 0.5], ["Fe", "2h", 0.5, 0.5, 0.0965], ["Fe", "2h", 0.5, 0.5, 0.2897]], "relaxed_in": "r²SCAN", "before_relaxation": {"source": "a calculated one from the Alexandria database", "space_group": "P4/mmm", "cell": {"a": 2.985, "c": 15.177}, "sites": [["Ti", "1a", 0, 0, 0], ["Ti", "2g", 0, 0, 0.1945], ["Ti", "2g", 0, 0, 0.3889], ["Mo", "1d", 0.5, 0.5, 0.5], ["Fe", "2h", 0.5, 0.5, 0.0966], ["Fe", "2h", 0.5, 0.5, 0.2899]]}}, "notes_on_the_results": {"notes": ["This is the lowest state found from 16 collinear starts. With the two compared states relaxed and with the full k-points, the best magnetic state is ferrimagnetic, with moments of up to 1.7 μB, and lies 16.4 meV per Fe higher."]}, "run_times": {"relaxation_and_ground_state": ["The learned potential PET-OMat, first guess at the structure, which DFT may not use (10 atoms): 12 s on 4 vCPUs (AMD EPYC).", "r²SCAN single point, 17 runs (10 atoms): from 13 s (400 k-points, light settings) to 56 s (507 k-points, spin-polarised, light settings) on 4 vCPUs (AMD EPYC), summing to 7.9 min.", "r²SCAN single point, 13 runs (spin-polarised): from 16 s (20 atoms, 196 k-points, light settings) to 35 s (20 atoms, 200 k-points, light settings) on 16 vCPUs, summing to 4.6 min.", "r²SCAN relaxation, 7 runs: from 10 s (10 atoms, 324 k-points, 5 steps) to 52 s (20 atoms, 144 k-points, spin-polarised, 8 steps) on 16 vCPUs (AMD EPYC), summing to 4.1 min.", "r²SCAN single point, 3 runs (10 atoms, spin-polarised, light settings): from 49 s (324 k-points) to 2.0 min (392 k-points) on 4 vCPUs (AMD EPYC), summing to 4.0 min.", "r²SCAN single point (20 atoms, 200 k-points, spin-polarised, light settings): 3.9 min on 16 vCPUs (AMD EPYC).", "r²SCAN single point, with its SCF unconverged (20 atoms, 200 k-points, spin-polarised, light settings): 94 s on 16 vCPUs (AMD EPYC).", "r²SCAN single point with band energies (10 atoms, 507 k-points, bands at 169 k-points): 11 s on 16 vCPUs (AMD EPYC).", "Together these used 4.6 vCPU-hours."]}}